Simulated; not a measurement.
{"formula": "In2UI4Cl2", "space_group": "C2/m", "property": "magnetic ground state among collinear orders", "method": {"name": "r²SCAN+rVV10", "program": "dft", "known_error": "On compounds of Ce, Yb and the actinides in our tests, it told rightly whether a magnet has a net moment or is an antiferromagnet in 29 of 41, and gave moments to 30 of 43 that have no magnetic order. Its competing phases and elements may have used any of our builds. Put on one zero, their energies agreed within 0.13 meV per atom in nine of ten, but about one magnetic run in fifty ended in another state."}, "notes": ["The moments are spins alone, and a site's is that within a sphere whose radius is about 0.4 of its atom's shortest bond.", "The values with spin–orbit coupling rest on a further run, with no atom moved and the spins started along c. All the others leave it out. A small change in an actinide's spin doesn't show that the coupling matters little.", "A partly filled 5f shell has several states in r²SCAN, and a calculation can end in one that is up to 0.1 eV per atom above the lowest, with another gap and another ranking of the magnetic orders.", "The moments on uranium are the spins alone, without the orbital moment, which opposes the spin and is usually as large or larger. The real moments on uranium, and their order, may be quite different, or they may vanish.", "r²SCAN puts the filled 5f levels of uranium too high and the empty ones too low, so the real gap may be much wider than r²SCAN's, as it was by 1.5 to 2 eV in our tests of three dioxides.", "With spin–orbit coupling a gap in r²SCAN+rVV10 is usually too narrow, so it needn't be nearer the real one than the gap without."], "caution": "Some of these results are doubtful; see the notes after them.", "structure": {"cell": {"a": 12.997, "b": 8.243, "c": 6.379, "beta": 97.96}, "sites": [["In", "4i", 0.3181, 0, 0.7693], ["U", "2a", 0, 0, 0], ["I", "8j", 0.1129, 0.2594, 0.7814], ["Cl", "4i", 0.1499, 0, 0.3019]], "relaxed_in": "r²SCAN+rVV10", "starting_structure": "a calculated one from the Alexandria database"}, "values": {"magnetic_order": "ferromagnetic", "kind_of_order_is_decided_in_this_method": false, "net_moment_μB_per_formula_unit": 2.0, "magnetisation_T": 0.069, "site_moments_μB": {"U": 1.88, "Cl": -0.04}, "with_spin_orbit": {"sizes_of_spin_moments_μB": {"U": 1.77}, "net_spin_moment_μB_per_formula_unit": 1.91}, "without_it_on_the_same_k_points": {"sizes_of_spin_moments_μB": {"U": 1.88}, "net_spin_moment_μB_per_formula_unit": 2.0}, "list_of_orders": [{"order": "parallel spins", "energy_meV_per_magnetic_atom": 0}, {"order": "spins opposed in none of the U–U pairs at 6.38 Å and half at 7.70 Å", "energy_meV_per_magnetic_atom": 0.0}, {"order": "spins opposed in none of the U–U pairs at 6.38 Å and all at 7.70 Å", "energy_meV_per_magnetic_atom": 0.1}, {"order": "spins opposed in all of the U–U pairs at 6.38 Å and all at 7.70 Å", "energy_meV_per_magnetic_atom": 0.2}]}, "ground_state": {"method": "r²SCAN+rVV10", "program": "dft", "energy_above_hull_meV_per_atom": 91}, "notes_on_the_results": {"notes": ["By their coarse meshes of k-points, the list's energies can be several meV off.", "The lowest orders that were compared lie within 1 meV per magnetic atom of each other, so in this method the crystal would order only below about 10 K, if at all, unless other pairs of spins couple more strongly.", "The crystal's relaxation moved far from the starting structure.", "The magnetic order is undecided, since the lowest states are too close to rank with confidence. One of them has opposed spins and no net moment, and the values are for another.", "This is the lowest state found from 11 collinear starts. The list's distances and energies, per U, are from rougher runs with fewer k-points, on the structure relaxed from parallel spins. With the full k-points, and relaxed only where that promised a gain, the best other state lies within 0.1 meV per U of it. The gap depends on the order: in r²SCAN+rVV10 and on the same k-points, another state, with opposed spins and no net moment, has a gap that is 0.09 eV wider. The list leaves out further states, from +0.4 up."]}}